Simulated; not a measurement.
{"formula": "BaCuAuSn2", "space_group": "I-4m2", "property": "electric field gradients and quadrupole couplings", "method": {"name": "r²SCAN", "program": "dft", "known_error": "These runs use's own PAW data, which differ from the ground state's."}, "notes": ["The gradients are for atoms at rest. Vzz is the tensor's principal value of largest size. A coupling is the size of eQVzz/h, for the isotope's tabulated quadrupole moment Q (Stone, IAEA, INDC(NDS)-0833, 2021).", "Spin–orbit coupling is left out, which can move the gradients at and beside Au and Sn. In our tests it moved some heavy elements' by next to nothing, and Bi's in Bi₂Se₃ by over half."], "caution": "Some of these results are doubtful; see the notes after them.", "structure": {"cell": {"a": 4.764, "c": 11.211}, "sites": [["Ba", "2a", 0, 0, 0], ["Cu", "2c", 0, 0.5, 0.25], ["Au", "2d", 0, 0.5, 0.75], ["Sn", "4e", 0, 0, 0.3675]], "relaxed_in": "r²SCAN", "starting_structure": "a calculated one from the Alexandria database"}, "values": {"sites": {"Ba": {"Vzz_1e21_V_per_m2": -0.26, "asymmetry": 0.0, "isotope": "137Ba", "quadrupole_coupling_size_MHz": 1.48, "highest_NQR_line_MHz": 0.738}, "Cu": {"Vzz_1e21_V_per_m2": -1.02, "asymmetry": 0.0, "isotope": "63Cu", "quadrupole_coupling_size_MHz": 5.45, "highest_NQR_line_MHz": 2.72}, "Au": {"Vzz_1e21_V_per_m2": -2.37, "asymmetry": 0.0, "Vzz_axis": "along c", "isotope": "197Au", "quadrupole_coupling_size_MHz": 31.3, "highest_NQR_line_MHz": 15.7}, "Sn": {"Vzz_1e21_V_per_m2": 11.1, "asymmetry": 0.41}}}, "ground_state": {"method": "r²SCAN", "program": "dft", "energy_above_hull_meV_per_atom": 65, "magnetic_order": "none"}, "notes_on_the_results": {"notes": ["At Au, a coarser mesh of k-points changes the gradient by 7%.", "By Löwdin's projections in the DFT code, Au's d orbitals hold 9.65 electrons, and dxy + dx²−y² − (dxz + dyz)/2 − dz² is 0.00, with z along the axis of Vzz. These counts move charge from anions to cations, so they compare only between sites with like neighbours, and to about 0.03 electron. A positive imbalance makes Vzz more positive, but uneven p orbitals, which aren't counted, often outweigh it.", "The gradient at Au is less sure than the known error says. Those of linear gold(I) were 11 to 38% too small, and those of square-planar gold(III) up to 1.9 mm/s off, most of all where the measured one is near zero.", "At Ba, Cu and Sn, a coarser mesh of k-points may change the gradient by up to a quarter, or by 0.04 × 10²¹ V/m² where it is small."]}, "run_times": {"this_property": ["r²SCAN single point with electric field gradients (5 atoms, 3,200 k-points): 55 s on 4 vCPUs (Intel Xeon).", "r²SCAN single point with electric field gradients on a coarser k-mesh as a check (5 atoms, 1,600 k-points): 26 s on 4 vCPUs (Intel Xeon).", "r²SCAN single point (5 atoms, 864 k-points): 36 s on 4 vCPUs (AMD EPYC).", "Together these used 7.8 vCPU-minutes."]}}